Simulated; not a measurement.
{"formula": "LaMg8", "space_group": "I4/mmm", "property": "orbital make-up of the electronic states", "method": {"name": "r²SCAN, with Löwdin's projections of the states", "program": "our DFT code", "known_error": "In our tests on 61 crystals, our DFT code and VASP agreed within 0.05 eV on a centre and 1 point on a share nine times in ten, but another choice of orbitals often changes a share by 10 to 60% of itself, and typically moves a centre by 0.1 eV, or by 0.3 for an early metal's d and 0.7 for a metal's p."}, "notes": ["Our DFT code projects the states on free atoms' orbitals, made orthogonal by Löwdin's method, and our own script averages over energy, so counts and shares are approximate.", "A shell's centre is the mean energy of the middle 80% of its filled states, over all its element's atoms, and its marks are the means around their 10% and 90% points. Its count includes its share of the bonds, so a formally empty shell has one too.", "Energies are from the Fermi level, and states are counted down to −12 eV, or −17 for La 5d. A shell may have gaps between its marks, so its centre is a mean and needn't be a level. Weight in a distant band can pull a mark far out, and the centre too.", "Densities of states are of both spins, and are converged to about 5%, except beside narrow peaks and in dips. Those at the Fermi level are averaged over about 0.1 eV, so beside a steep edge they take in its tail.", "The d shell of La is wide enough to take in part of the neighbours' states, so its weight in the filled states and at the Fermi level can be too high.", "The f shell of La is empty in the free atom, so its count is mixed in from other states, and its weight in the filled states and at the Fermi level depends much on the projection."], "caution": "Some of these results are doubtful; see the notes after them.", "values": {"filled_shells": {"La 5d": {"electrons_per_atom": 3.7, "centre_eV": -1.21, "lower_mark_eV": -3.2, "upper_mark_eV": -0.3}, "La 4f": {"electrons_per_atom": 0.1, "centre_eV": -1.0, "lower_mark_eV": -2.6, "upper_mark_eV": -0.2}}, "states_at_the_fermi_level_per_eV_per_atom": 0.3, "mean_states_per_eV_per_atom_in_ranges_from_the_fermi_level": {"−1.5 to 0 eV": 0.52, "−0.3 to 0 eV": 0.3, "0 to 0.3 eV": 0.46, "0 to 1.5 eV": 0.52}, "shares_at_the_fermi_level_percent": {"La 5d": 34, "La 4f": 2, "the rest": 64}, "states_at_the_fermi_level_per_eV_per_atom_of_its_element": {"La 5d": 0.9, "La 4f": 0.057}}, "structure": {"cell": {"a": 9.628, "c": 4.827}, "sites": [["La", "2a", 0, 0, 0], ["Mg", "8h", 0.3246, 0.3246, 0], ["Mg", "8i", 0.3421, 0, 0]], "relaxed_in": "r²SCAN", "starting_structure": "a calculated one from the Alexandria database"}, "ground_state": {"method": "r²SCAN", "program": "our DFT code", "energy_above_hull_meV_per_atom": 62, "magnetic_order": "none"}, "notes_on_the_results": {"notes": ["Within 1.5 eV of the Fermi level the density of states, per eV and atom and averaged over about 0.1 eV, is highest (0.72) at −0.80 eV. It stays above half of that from −2.12 to −0.28 eV, which reaches beyond those 1.5 eV. Within 1.5 eV of the Fermi level it is lowest (0.29) at −0.10 eV.", "The rest of the states lies in shells that aren't named, such as most elements' outer s, or in no orbital, as between the atoms. At the Fermi level it is so large that the named shells are a poor description. Most metals' empty p shells aren't projected on, so their neighbours' counts and shares take in part of that weight."]}, "run_times": {"this_property": ["Our DFT code, r²SCAN single point with density of states (9 atoms, 8×8×8 k-mesh, 15×15×15 k-mesh for the density of states): 20 s on 16 vCPUs (AMD EPYC)."]}}